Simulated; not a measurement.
{"formula": "KAuSe", "space_group": "Cmcm", "property": "point defect", "of": {"defect": "Au vacancy"}, "method": {"name": "HSE06 supercell at one k-point, with the atoms held where r²SCAN+rVV10 left them after a search in PBEsol, and corrected for its size", "program": "VASP 6.6.1, with our DFT code for the band gap and the permittivities, and pydefect 0.10.1 for the correction", "known_error": "This sort of defect wasn't checked systematically, but donors' levels deeper than 0.1 eV were 0.3 eV from measured ones on average, and anion vacancies' 0.5 eV; it binds localised holes less deeply than our study in r²SCAN, by up to 2 eV in the widest gaps."}, "notes": ["Charges from +1 to −1 were calculated, in a supercell of 48 atoms whose images lie 12.3 Å apart. There, at one mean-value k-point, away from Γ, VASP relaxed eight defect structures with PBEsol, and then, with r²SCAN+rVV10, the best at each charge that the defect held. A relaxation stops, often at its first step in the second functional, once it is predicted to gain under 4 meV more in the first or 8 meV in the second, and that gain is counted. One that runs out of steps may have up to 50 meV left. The size correction (after Kumagai and Oba) uses a static permittivity of 5.5 to 10.7 by axis.", "The remaining notes are on the crystal's structure and ground state.", "The gap in r²SCAN+rVV10 is typically 20 to 30% too narrow, by our tests.", "With spin–orbit coupling a gap in r²SCAN+rVV10 is usually too narrow, so it needn't be nearer the real one than the gap without."], "caution": "Some of these results are doubtful; see the notes after them.", "values": {"stable_charges": null, "transition_levels": null}, "structure": {"cell": {"a": 6.413, "b": 8.099, "c": 6.593}, "sites": [["K", "4c", 0, 0.3641, 0.25], ["Au", "4a", 0, 0, 0], ["Se", "4c", 0, 0.7785, 0.25]], "relaxed_in": "r²SCAN+rVV10", "starting_structure": "a measured one from the Crystallography Open Database"}, "ground_state": {"method": "r²SCAN+rVV10", "program": "our DFT code", "energy_above_hull_meV_per_atom": 0, "magnetic_order": "none"}, "notes_on_the_results": {"notes": ["VASP then ran HSE06 on four of the defect's structures and on the perfect cell, with the atoms held. Those are the states that were stable in r²SCAN or might become so, and the hybrid hasn't tested any other charge. The valence-band top is the perfect cell's highest level, moved by r²SCAN's step from its k-point to the true top, and the gap of 2.7 eV is HSE06's by our DFT code. These values leave out spin–orbit coupling, which narrows the ground state's gap by 0.12 eV.", "Its levels in HSE06 aren't settled, since not every run finished soundly.", "Counting from the valence-band top, the study from r²SCAN+rVV10's energies, in the same gap, has (+1/0) at 0.36 eV; (0/−1) at 0.53 eV. That study's energy at a charge of 0 isn't plain r²SCAN's, whose self-interaction tends to spread a carrier. The trapped hole's energy is taken from its orbital, as calculated in the same structure without that carrier.", "These further numbers aren't settled. By HSE06's own states, at +1, 0 and −1, the metastable (0/−1) lies 0.27 eV above the valence-band top, and (+1/−1) lies 0.59 eV above the valence-band top."]}, "run_times": {"this_property": ["Our DFT code, r²SCAN single point, 2 runs (6 atoms): 7 s (60 k-points) and 9 s (216 k-points) on 4 vCPUs (AMD EPYC).", "Our DFT code, r²SCAN single point with band energies, 3 runs (6 atoms, 60 k-points): from 7 s (bands at 16 k-points) to 11 s (bands at 76 k-points) on 4 vCPUs (AMD EPYC), summing to 26 s.", "Our DFT code, HSE06 single point with band energies (6 atoms, 64 k-points, bands at 3 k-points): 45 s on 16 vCPUs (AMD EPYC).", "Our DFT code, r²SCAN single point with band energies (6 atoms, 180 k-points, bands at 4 k-points): 11 s on 4 vCPUs (AMD EPYC).", "Our DFT code, r²SCAN DFPT Γ-point phonons, permittivity and Born charges with their ground state (6 atoms, 108 k-points, further k-points of its own for the field's response): 31 s on 16 vCPUs (AMD EPYC).", "pydefect, finite-size charge corrections, 12 runs: 2 to 3 s each on 4 vCPUs, summing to 25 s.", "Its runs, timed or not, include those on the perfect crystal, and the semilocal search for the defect's structures."]}}